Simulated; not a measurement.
{"formula": "Rb3Ce2TmS6", "space_group": "C2/m", "property": "band gap", "method": {"name": "HSE06, without phonons or spin–orbit coupling", "program": "our DFT code", "known_error": "We have no test on such magnets, and in our tests on 44 magnetic insulators of 3d metals HSE06 missed the measured gap by 0.7 eV on average."}, "notes": ["Whether the gap is direct is judged in the zone of the magnetic cell, which is twice as large as the crystal's primitive cell and folds its bands.", "Real 4f levels can lie within the gap, and absorb light below it.", "The remaining notes are on the crystal's structure and ground state.", "Tm is calculated as trivalent, with its 4f electrons held in the core, so their moment and levels are left out. Its PAW file is pslibrary's, regenerated with an added f projector that was set by agreement with VASP.", "r²SCAN leaves the 4f electron of trivalent Ce at the Fermi level, which can make an insulator a metal. A partly filled 4f shell has several states in r²SCAN, and a calculation can end in one that is up to 0.1 eV per atom above the lowest. Tm's empty 4f level may really lie below the conduction band, and narrow the gap.", "r²SCAN+rVV10 can choose the wrong magnetic order, or give one to a crystal that really has none."], "values": {"band_gap_eV": 3.04, "gap_type": "direct", "least_direct_gap_eV": 3.04}, "structure": {"cell": {"a": 7.196, "b": 12.463, "c": 7.972, "beta": 107.52}, "sites": [["Rb", "2a", 0, 0, 0], ["Rb", "4g", 0, 0.3314, 0], ["Ce", "4h", 0, 0.1665, 0.5], ["Tm", "2d", 0, 0.5, 0.5], ["S", "4i", 0.246, 0, 0.6967], ["S", "8j", 0.2252, 0.3401, 0.696]], "relaxed_in": "r²SCAN+rVV10", "starting_structure": "a calculated one from the Alexandria database"}, "ground_state": {"method": "r²SCAN+rVV10", "program": "our DFT code", "energy_above_hull_meV_per_atom": 8, "band_gap_eV": 0.87, "magnetic_order_without_the_4f_moments_of_Tm": "antiferromagnetic"}, "run_times": {"this_property": ["Our DFT code, HSE06 single point with band energies (24 atoms, 12 k-points, bands at 3 k-points, spin-polarised): 3.2 min on 32 vCPUs (AMD EPYC)."]}}